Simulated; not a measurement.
{"formula": "SnF2", "space_group": "P-3m1", "property": "Mössbauer parameters", "of": {"nucleus": "119Sn"}, "method": {"name": "r²SCAN+rVV10", "program": "dft", "known_error": "In our tests its isomer shifts missed 27 measured ones by 0.12 mm/s on average, and its splittings were typically a quarter off, and too large for tin(II)."}, "notes": ["The parameters are for atoms at rest. Velocities are for the γ ray of 23.87 keV. The splitting has the sign of eQVzz, for the excited level's tabulated quadrupole moment Q of −132 mb (Stone, IAEA, INDC(NDS)-0833, 2021). A site's number counts its element's sites in the structure's order.", "The isomer shift is against CaSnO₃ or SnO₂, from the density at the nucleus by a straight line that is fitted to the measured shifts of 27 sites. How well it ranks similar crystals hasn't been tested.", "Spin–orbit coupling is left out, which can move the gradients at and beside Sn. In our tests it moved some heavy elements' by next to nothing, and Bi's in Bi₂Se₃ by over half.", "The remaining notes are on the crystal's structure and ground state.", "The gap of a halide in r²SCAN+rVV10 is typically 25 to 35% too narrow, by our tests."], "structure": {"cell": {"a": 6.397, "c": 4.449}, "sites": [["Sn", "1a", 0, 0, 0], ["Sn", "2d", "1/3", "2/3", 0.4375], ["F", "6i", 0.1864, 0.8136, 0.7298]], "relaxed_in": "r²SCAN+rVV10", "starting_structure": "a calculated one from the Alexandria database"}, "values": {"sites": {"Sn1": {"isomer_shift_mm_per_s": 4.53, "quadrupole_splitting_mm_per_s": -0.28, "Vzz_1e21_V_per_m2": 3.4, "asymmetry": 0, "Vzz_axis": "along c"}, "Sn2": {"isomer_shift_mm_per_s": 3.41, "quadrupole_splitting_mm_per_s": 1.92, "Vzz_1e21_V_per_m2": -23.1, "asymmetry": 0, "Vzz_axis": "along c"}}, "mean_isomer_shift_mm_per_s": 3.78}, "ground_state": {"method": "r²SCAN+rVV10", "program": "dft", "energy_above_hull_meV_per_atom": 111, "magnetic_order": "none"}, "notes_on_the_results": {"notes": ["By Löwdin's projections, Sn1's valence shell holds 1.89 s and 0.92 p electrons, of which the p orbital along the axis of Vzz holds 0.28 electrons, and the two across it 0.32 each on average; Sn2's valence shell holds 1.76 s and 1.14 p electrons, of which the p orbital along the axis of Vzz holds 0.53 electrons, and the two across it 0.31 each on average. These counts move charge from anions to cations, so they compare only between sites with like neighbours, and to about 0.03 electron. In our tests such counts followed large changes of a gradient, but not always those of about 10%. In a few test crystals an s electron was worth about +3.6 mm/s of shift, and a p electron −0.4.", "The remaining notes are on the crystal's structure and ground state.", "The crystal lies 111 meV per atom above another structure of this formula, one from our own calculations in space group Pbcn.", "Another structure of this formula, a measured one (COD 1523455) in space group C2/c, lies 106 meV per atom below the crystal."]}, "run_times": {"this_property": ["r²SCAN+rVV10 single point with electric field gradients (9 atoms, 252 k-points): 17 s on 4 vCPUs (Intel Xeon).", "r²SCAN+rVV10 single point (9 atoms, 252 k-points): 22 s on 4 vCPUs (Intel Xeon).", "Together these used 2.6 vCPU-minutes."]}}